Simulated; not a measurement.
{"formula": "CsCu2F4", "space_group": "I4_1/a", "property": "magnetic ground state among collinear orders", "method": {"name": "r²SCAN", "program": "dft", "known_error": "On oxides and halides that come out as metals without a U in our tests, it told rightly whether a magnet has a net moment or is an antiferromagnet in 25 of 44, and gave moments to 32 of 38 that have no magnetic order. Its competing phases and elements may have used any of our builds. Put on one zero, their energies agreed within 0.13 meV per atom in nine of ten, but about one magnetic run in fifty ended in another state."}, "notes": ["The moments are spins alone, and a site's is that within a sphere whose radius is about 0.4 of its atom's shortest bond.", "Without a U, r²SCAN can turn an insulating oxide or halide with moments into a metal.", "r²SCAN can give a metal moments that are too large, or that the real one lacks, and can choose the wrong order."], "caution": "Some of these results are doubtful; see the notes after them.", "values": {"magnetic_order": "ferromagnetic", "kind_of_order_is_decided_in_this_method": false, "net_moment_μB_per_formula_unit": 1.0, "magnetisation_T": 0.097, "site_moments_μB": {"Cu": 0.41, "F": 0.05}, "spin_polarisation_at_fermi_level_percent": -100, "whole_band_gap_of_the_insulating_spin_eV": 2.02, "list_of_orders": [{"order": "parallel spins", "energy_meV_per_magnetic_atom": 0}, {"order": "spins opposed in half of the Cu–Cu pairs at 3.39 Å, 1/4 at 3.54 Å and half at 6.22 Å", "energy_meV_per_magnetic_atom": 5.2}, {"order": "spins opposed in 1/4 of the Cu–Cu pairs at 3.39 Å, 1/4 at 3.54 Å and half at 6.22 Å", "energy_meV_per_magnetic_atom": 8.3}, {"order": "spins opposed in all of the Cu–Cu pairs at 3.39 Å, half at 3.54 Å and all at 6.22 Å", "energy_meV_per_magnetic_atom": 10.1}]}, "structure": {"origin_choice": 2, "cell": {"a": 6.774, "c": 10.434}, "sites": [["Cs", "4a", 0, 0.25, 0.125], ["Cu", "8d", 0, 0, 0.5], ["F", "16f", 0.1456, 0.0154, 0.6618]], "relaxed_in": "r²SCAN", "starting_structure": "a calculated one from the Alexandria database"}, "ground_state": {"method": "r²SCAN", "program": "dft", "energy_above_hull_meV_per_atom": 92}, "notes_on_the_results": {"notes": ["By their coarse meshes of k-points, the list's energies can be several meV off.", "The polarisation is averaged over about 0.1 eV, and is negative since it favours the minority spin.", "The magnetic order is undecided, since the lowest states are too close to rank with confidence. One of them has opposed spins and no net moment, and the values are for another.", "This is the lowest state found from nine collinear starts. The list's distances and energies, per Cu, are from rougher runs with fewer k-points, on the structure relaxed from parallel spins. With the two compared states relaxed and with the full k-points, the best other state lies 1.2 meV per Cu higher. The list leaves out further states, from +12.8 up.", "It is a half-metal, with its gap in the majority spin."]}}